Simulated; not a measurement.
{"formula": "Ba2Pd4InGe3", "space_group": "P-4m2", "property": "relaxed structure and formation energy", "method": {"name": "r²SCAN", "program": "dft", "known_error": "On alloys and other crystals with few anions or none in our tests, it missed measured formation enthalpies by 0.05 eV per atom and volumes by 1.5% on average. Its competing phases and elements may have used any of our builds. Put on one zero, their energies agreed within 0.13 meV per atom in nine of ten, but about one magnetic run in fifty ended in another state."}, "notes": ["A learned potential took the relaxation's first steps, and DFT finished it. No distortion of lower symmetry was looked for, except any that an order of spins or orbitals brings, so the crystal may be unstable against one.", "The hull is built from a list of measured and predicted phases of these elements, in the same method. Most of those were relaxed by a learned potential and then loosely by DFT, which in a few left the potential's cell as it was.", "In our tests the cohesive energies of 22 transition metals missed by 0.4 eV per atom on average, and a compound carries its elements' errors in proportion.", "The states at the Fermi level are averaged over about 0.1 eV.", "A label such as Pd1 counts that element's sites, in the structure's order.", "Our list of phases has no other structure of this formula, so none was compared."], "values": {"formation_energy_eV_per_atom": -0.673, "energy_above_hull_meV_per_atom": 47, "cohesive_energy_eV_per_atom": 4.12, "band_gap_eV": 0.0, "states_at_fermi_level_per_eV_per_atom": 0.66, "unenhanced_sommerfeld_coefficient_mJ_per_K2_per_mol_of_atoms": 1.55, "density_g_per_cm3": 7.86, "volume_Å3_per_atom": 21.81, "magnetic_order": "none", "dimensions_of_bonding": 3, "is_polar": false, "nearest_neighbours_Å": {"Pd–Ge": 2.56, "Pd–In": 2.71, "Ba–Pd": 3.43}, "neighbours": {"Ba": "8 Pd (4 at 3.43 and 4 at 3.45 Å), 6 Ge (4 at 3.50 and 2 at 3.53 Å) and 2 In at 3.53 Å [1 more Ge at 3.79 Å]", "Pd1 and Pd2": "4 Ge at 2.56 Å, 4 Pd at 3.21 Å and 4 Ba at 3.45 Å", "Pd3": "3 Ge (1 at 2.62 and 2 at 2.71 Å), 2 In at 2.71 Å and 4 Ba at 3.43 Å", "In": "4 Pd at 2.71 Å, 4 Ge at 3.21 Å and 4 Ba at 3.53 Å [distorted cuboctahedron]", "Ge1": "4 Pd at 2.71 Å, 4 In at 3.21 Å and 4 Ba at 3.53 Å [distorted cuboctahedron]", "Ge2": "5 Pd (4 at 2.56 and 1 at 2.62 Å) and 4 Ba at 3.50 Å [1 more Ba at 3.79 Å]"}, "lowest_mixture_of_other_formulas": [{"formula": "BaPd2Ge2", "space_group": "Cmcm", "share_of_atoms": 0.5, "formation_energy_eV_per_atom": -0.717, "structure_is_from": "Alexandria"}, {"formula": "BaPdGe", "space_group": "P2_13", "share_of_atoms": 0.3, "formation_energy_eV_per_atom": -0.822, "structure_is_by_analogy": true}, {"formula": "Pd13In9", "space_group": "P-3m1", "share_of_atoms": 0.105, "formation_energy_eV_per_atom": -0.588, "structure_is_by_analogy": true}, {"formula": "Pd2In3", "space_group": "P-3m1", "share_of_atoms": 0.095, "formation_energy_eV_per_atom": -0.556, "structure_is_from": "the Materials Project"}], "energy_above_that_mixture_meV_per_atom": 47}, "structure": {"cell": {"a": 4.54, "c": 10.582}, "sites": [["Ba", "2g", 0, 0.5, 0.245], ["Pd", "1a", 0, 0, 0], ["Pd", "1b", 0.5, 0.5, 0], ["Pd", "2g", 0, 0.5, 0.6398], ["In", "1c", 0.5, 0.5, 0.5], ["Ge", "1d", 0, 0, 0.5], ["Ge", "2g", 0, 0.5, 0.8872]], "relaxed_in": "r²SCAN", "before_relaxation": {"source": "a calculated one from the Alexandria database", "space_group": "P-4m2", "cell": {"a": 4.581, "c": 10.65}, "sites": [["Ba", "2g", 0, 0.5, 0.2447], ["Pd", "1a", 0, 0, 0], ["Pd", "1b", 0.5, 0.5, 0], ["Pd", "2g", 0, 0.5, 0.6413], ["In", "1c", 0.5, 0.5, 0.5], ["Ge", "1d", 0, 0, 0.5], ["Ge", "2g", 0, 0.5, 0.8871]]}}, "notes_on_the_results": {"notes": ["The formation energy is relative to bcc Ba, fcc Pd (ferromagnetic in r²SCAN, unlike the real metal; the moments lower that metal by about 10 meV per Pd atom), tetragonal In and diamond Ge.", "No lower state came from starting with parallel or opposed spins."]}, "run_times": {"relaxation_and_ground_state": ["The learned potential PET-MAD, first guess at the structure, which DFT may not use (10 atoms): 10 s on 4 vCPUs (AMD EPYC).", "r²SCAN single point, 11 runs: from 14 s (10 atoms, 144 k-points, light settings) to 50 s (20 atoms, 72 k-points, spin-polarised, light settings) on 4 vCPUs (AMD EPYC), summing to 5.4 min.", "r²SCAN single point (20 atoms, 72 k-points, spin-polarised, light settings): 24 s on 16 vCPUs (AMD EPYC).", "r²SCAN relaxation (10 atoms, 192 k-points, 5 steps): 13 s on 16 vCPUs (AMD EPYC).", "r²SCAN single point with band energies (10 atoms, 196 k-points, bands at 121 k-points): 16 s on 16 vCPUs (AMD EPYC).", "Together these used 36 vCPU-minutes."]}}